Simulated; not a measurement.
{"material": "amorphous Hf₁O₁.₇₁N₀.₁₉ on monolayer MoSe₂", "family": "amorphous insulators on monolayer channels", "design": {"channel": "MoSe2", "host": "Hf", "guest": null, "share": 0.3, "nitrogen": 0.1}, "what": "one periodic stack of amorphous Hf₁O₁.₇₁N₀.₁₉ and monolayer MoSe₂, with two interfaces", "formula": "Hf41Mo12H8N8O74Se24", "method": "A stack is periodic, with one perfect trigonal prismatic sheet of 12 formula units between the two faces of a film of the insulator. The film was melted and quenched alone by the learned potential PET-MAD, with every mass set to 25 u, and four hydrogens on each face, which extra anions balance (two H₂O in an oxide). Restraints kept it within 21 Å, the anions apart, and each hydrogen on an anion near its face. That potential, with D3's dispersion, laid the sheet on the film and set the stack's height. Then r²SCAN+rVV10 relaxed its atoms for up to about eight steps at Γ, and r²SCAN at one other k-point lined up the sheet and the film's middle by the potentials at their atoms. The insulator's edges are medians over 6 cells of the glass alone, which PET-MAD quenched and r²SCAN relaxed. They are from PBE0 with 1/ε∞ of exact exchange, in one snapshot of PET-MAD's zero-point and 300 K vibrations. The sheet is cut from the 2H crystal, as r²SCAN+rVV10 relaxes that. Its edges are the free sheet's in HSE06, each moved as spin–orbit coupling moves r²SCAN's. The code is our DFT code, but for the crystal, the spin–orbit shifts and the glass's ε∞, which are VASP's.", "check_against_measurements": {"summary": "This method failed its check, against 20 barriers for holes by photoemission on MoS₂ and WS₂ of one or more layers. A change of insulator was 1.31 eV off (root mean square), where 0.5 was allowed and predicting no change gives 1.28. The values were 1.0 eV off, and the worst, one each of TiO₂ and ZnO, 2.5 eV. Three changes of channel on silica were 0.95 eV off, against 0.57. Six conduction edges by internal photoemission were from 0.4 eV too low to 1.4 eV too high. These figures are from before hydrogen was tethered to the anions in the melt. The channel's gap, which the barrier for electrons subtracts, is unchecked, as are the density, the permittivity and the bonds.", "properties": {}}, "caveats": ["The barriers rest on the dipoles of the film's faces, which the potential and the assumed amount of hydrogen set, and the standard errors leave that out. The potential feels no long-range field, and nothing keeps a film unpolarised. So a stack's barriers are for the film's middle, between faces whose own can differ by 2 eV. An insulator that is grown on a sheet may meet it quite differently, and its screening of the sheet's gap isn't included.", "A stack has a gap if r²SCAN gives it over 0.3 eV at its one k-point. The others are averaged in, and the mean is unsound if they are the majority.", "By our own rule, a cell is partly crystallised if its cations' strongest Bragg peak is over half a perfect crystal's. Glassy ones have 0.15 to 0.4 of it, and some lie between.", "The hybrid's gaps of these glasses can miss those of real films by about 2 eV either way. Silica's is 9.9 eV against a measured 8.9 (Afanas'ev and Stesmans, 2000).", "The quick quench leaves defects in some films, such as molecules of water, or silicon with under four anions."], "this_stack": {"electron_barrier_ev": 2.573, "hole_barrier_ev": 0.922, "r2scan_gap_at_one_k_point_ev": 1.64}, "mean_of_all_stacks": {"electron_barrier_ev": 1.956, "hole_barrier_ev": 1.54, "percent_with_a_gap": 100.0}, "partly_crystallised": false, "strongest_bragg_peak_of_the_cations": 0.229, "closest_pair_across_without_hydrogen": {"atoms": "Se–O", "angstrom": 3.16}, "hydrogens_on_no_anion": 0, "oxygens_with_two_or_more_hydrogens": 1, "quench_ps": 13.8, "structure_from_learned_potential": {"lattice_angstrom": [[11.46, 0.0, 0.0], [-5.73, 9.924, 0.0], [0.0, 0.0, 26.415]], "sites_fractional": [["Mo", 0.1656, 0.6759, 0.0659], ["Se", 0.8323, 0.3422, 0.0027], ["Se", 0.8318, 0.3423, 0.1279], ["Mo", 0.3336, 0.0087, 0.0665], ["Se", 0.9988, 0.676, 0.0031], ["Se", 0.9979, 0.6743, 0.1282], ["Mo", 0.1657, 0.1764, 0.0665], ["Se", 0.8326, 0.8418, 0.0027], ["Se", 0.8304, 0.8425, 0.1278], ["Mo", 0.3324, 0.5094, 0.0659], ["Se", 0.0002, 0.1761, 0.0029], ["Se", 0.9984, 0.1755, 0.1283], ["Mo", 0.4976, 0.8411, 0.0654], ["Se", 0.1657, 0.5094, 0.0031], ["Se", 0.1651, 0.5087, 0.1284], ["Mo", 0.4992, 0.342, 0.0661], ["Se", 0.1659, 0.0087, 0.0055], ["Se", 0.1651, 0.0084, 0.1288], ["Mo", 0.665, 0.6751, 0.0654], ["Se", 0.3323, 0.3428, 0.0043], ["Se", 0.3327, 0.3429, 0.1288], ["Mo", 0.8328, 0.009, 0.0651], ["Se", 0.4983, 0.675, 0.0027], ["Se", 0.499, 0.6758, 0.1282], ["Mo", 0.6652, 0.1759, 0.0653], ["Se", 0.3316, 0.8423, 0.0031], ["Se", 0.3323, 0.8414, 0.1286], ["Mo", 0.8312, 0.5087, 0.0654], ["Se", 0.4983, 0.1751, 0.0031], ["Se", 0.4999, 0.1759, 0.1288], ["Mo", 0.9973, 0.841, 0.0663], ["Se", 0.6644, 0.508, 0.0028], ["Se", 0.6656, 0.5094, 0.1283], ["Mo", 0.999, 0.3423, 0.0656], ["Se", 0.6653, 0.0086, 0.0027], ["Se", 0.6647, 0.008, 0.1271], ["O", 0.2882, 0.8785, 0.702], ["O", 0.3774, 0.1748, 0.6201], ["Hf", 0.1061, 0.8915, 0.4132], ["Hf", 0.3109, 0.7675, 0.402], ["O", 0.6104, 0.8568, 0.5199], ["O", 0.2455, 0.5767, 0.4242], ["O", 0.1087, 0.0184, 0.5981], ["O", 0.0192, 0.1863, 0.7519], ["O", 0.6298, 0.3765, 0.8321], ["Hf", 0.1065, 0.6108, 0.599], ["O", 0.2593, 0.3409, 0.69], ["N", 0.3062, 0.4072, 0.7975], ["O", 0.8426, 0.257, 0.7094], ["Hf", 0.6035, 0.0749, 0.4714], ["O", 0.6971, 0.1963, 0.5307], ["O", 0.4592, 0.7787, 0.3606], ["Hf", 0.7931, 0.8979, 0.4842], ["O", 0.1796, 0.9659, 0.4904], ["O", 0.2344, 0.1108, 0.4074], ["O", 0.1916, 0.8396, 0.5858], ["N", 0.9972, 0.55, 0.6663], ["Hf", 0.3172, 0.4475, 0.4213], ["O", 0.5349, 0.0814, 0.8507], ["O", 0.5736, 0.5904, 0.5512], ["Hf", 0.6911, 0.758, 0.6775], ["O", 0.7384, 0.2764, 0.6189], ["O", 0.5059, 0.4843, 0.4], ["O", 0.3743, 0.3057, 0.4637], ["Hf", 0.4683, 0.6953, 0.5491], ["O", 0.9417, 0.8131, 0.2345], ["O", 0.8721, 0.1105, 0.5141], ["O", 0.378, 0.7449, 0.7485], ["O", 0.2481, 0.3457, 0.3602], ["Hf", 0.5486, 0.1807, 0.5856], ["O", 0.3366, 0.4344, 0.6001], ["Hf", 0.9713, 0.324, 0.7671], ["Hf", 0.8624, 0.2183, 0.5701], ["O", 0.4827, 0.762, 0.8352], ["N", 0.2678, 0.6538, 0.6559], ["Hf", 0.945, 0.1795, 0.4364], ["O", 0.4505, 0.0498, 0.5271], ["O", 0.6603, 0.3921, 0.3754], ["O", 0.8331, 0.1693, 0.2304], ["N", 0.7734, 0.9152, 0.3078], ["O", 0.8957, 0.6833, 0.8408], ["O", 0.2208, 0.8522, 0.3688], ["Hf", 0.6478, 0.2283, 0.7941], ["Hf", 0.7251, 0.5575, 0.5685], ["O", 0.3794, 0.2157, 0.7795], ["Hf", 0.2823, 0.8666, 0.5153], ["N", 0.2724, 0.6794, 0.5403], ["O", 0.1377, 0.9812, 0.8879], ["O", 0.1748, 0.079, 0.6919], ["Hf", 0.0827, 0.8363, 0.8259], ["O", 0.5669, 0.3556, 0.5535], ["O", 0.8248, 0.2654, 0.8161], ["O", 0.366, 0.2117, 0.3272], ["N", 0.9449, 0.6306, 0.5609], ["Hf", 0.1711, 0.139, 0.4791], ["O", 0.3691, 0.528, 0.4988], ["Hf", 0.4179, 0.3943, 0.5352], ["O", 0.6996, 0.4864, 0.6387], ["O", 0.8787, 0.937, 0.6859], ["Hf", 0.4362, 0.6096, 0.7868], ["Hf", 0.8422, 0.0902, 0.6769], ["Hf", 0.4381, 0.353, 0.8309], ["O", 0.8645, 0.8018, 0.5249], ["O", 0.2537, 0.8381, 0.8291], ["O", 0.7724, 0.6552, 0.3344], ["O", 0.7109, 0.9947, 0.4347], ["O", 0.6473, 0.9076, 0.6963], ["Hf", 0.942, 0.6162, 0.4821], ["O", 0.6846, 0.0749, 0.3425], ["Hf", 0.1459, 0.6656, 0.7172], ["Hf", 0.8032, 0.4167, 0.6738], ["O", 0.0528, 0.1358, 0.2731], ["N", 0.9805, 0.0198, 0.4502], ["O", 0.8685, 0.3222, 0.3172], ["N", 0.1331, 0.3144, 0.4623], ["O", 0.7905, 0.713, 0.7352], ["O", 0.5091, 0.6124, 0.7139], ["O", 0.5367, 0.155, 0.4165], ["Hf", 0.9998, 0.8822, 0.7205], ["O", 0.7417, 0.5354, 0.4793], ["O", 0.3392, 0.235, 0.8899], ["O", 0.9878, 0.4781, 0.4705], ["O", 0.5495, 0.0481, 0.7578], ["O", 0.0886, 0.9869, 0.7853], ["Hf", 0.1527, 0.4919, 0.4982], ["Hf", 0.7528, 0.5714, 0.7926], ["O", 0.1074, 0.5149, 0.7639], ["Hf", 0.8591, 0.1196, 0.2994], ["Hf", 0.7129, 0.5949, 0.4044], ["O", 0.58, 0.5667, 0.8122], ["O", 0.4231, 0.8893, 0.4569], ["O", 0.7909, 0.737, 0.6178], ["Hf", 0.72, 0.2548, 0.3718], ["O", 0.0426, 0.4218, 0.5661], ["O", 0.2309, 0.232, 0.5473], ["O", 0.9811, 0.1693, 0.3624], ["Hf", 0.2141, 0.2211, 0.7516], ["Hf", 0.1712, 0.1575, 0.3381], ["O", 0.4588, 0.9973, 0.6302], ["O", 0.0523, 0.8211, 0.6604], ["O", 0.0097, 0.2022, 0.6303], ["Hf", 0.3551, 0.5376, 0.6621], ["Hf", 0.8859, 0.8265, 0.3025], ["O", 0.7547, 0.0579, 0.6129], ["Hf", 0.4533, 0.2747, 0.3931], ["Hf", 0.2597, 0.9809, 0.6446], ["Hf", 0.1908, 0.2109, 0.6239], ["O", 0.0404, 0.7425, 0.757], ["Hf", 0.4366, 0.8925, 0.8067], ["Hf", 0.9812, 0.8254, 0.5864], ["O", 0.7986, 0.2419, 0.4335], ["O", 0.7442, 0.415, 0.7476], ["O", 0.9259, 0.7185, 0.4199], ["Hf", 0.653, 0.8835, 0.3693], ["Hf", 0.4492, 0.8531, 0.6774], ["O", 0.15, 0.7504, 0.4587], ["O", 0.5149, 0.7208, 0.6269], ["O", 0.7007, 0.7671, 0.4214], ["O", 0.0462, 0.944, 0.3453], ["H", 0.7756, 0.1133, 0.2037], ["H", 0.871, 0.3669, 0.2861], ["H", 0.0676, 0.132, 0.2375], ["H", 0.9598, 0.7637, 0.2095], ["H", 0.2125, 0.078, 0.8848], ["H", 0.5228, 0.1009, 0.885], ["H", 0.3337, 0.2663, 0.9235], ["H", 0.132, 0.9633, 0.9243]]}, "structure_after_r2scan": {"lattice_angstrom": [[11.46, 0.0, 0.0], [-5.73, 9.924, 0.0], [0.0, 0.0, 26.415]], "sites_fractional": [["Mo", 0.1808, 0.7204, 0.0629], ["Se", 0.8472, 0.3865, 0.9998], ["Se", 0.8469, 0.3866, 0.126], ["Mo", 0.3483, 0.0534, 0.064], ["Se", 0.0136, 0.7207, 0.0002], ["Se", 0.0133, 0.7184, 0.1255], ["Mo", 0.1801, 0.2214, 0.064], ["Se", 0.8471, 0.8866, 0.0002], ["Se", 0.8458, 0.8871, 0.1266], ["Mo", 0.3474, 0.5543, 0.0633], ["Se", 0.0144, 0.2204, 0.0002], ["Se", 0.0132, 0.2204, 0.1264], ["Mo", 0.5128, 0.8858, 0.0627], ["Se", 0.1805, 0.5536, 0.0001], ["Se", 0.1803, 0.5535, 0.126], ["Mo", 0.5139, 0.3865, 0.0634], ["Se", 0.1805, 0.0539, 0.0029], ["Se", 0.1799, 0.0533, 0.1269], ["Mo", 0.6803, 0.7204, 0.0631], ["Se", 0.347, 0.3875, 0.001], ["Se", 0.3478, 0.3879, 0.1265], ["Mo", 0.8478, 0.0536, 0.063], ["Se", 0.5136, 0.7198, 0.9998], ["Se", 0.514, 0.7206, 0.1261], ["Mo", 0.6805, 0.2207, 0.063], ["Se", 0.347, 0.8874, 1.0], ["Se", 0.3473, 0.8858, 0.1263], ["Mo", 0.8465, 0.5526, 0.0627], ["Se", 0.5135, 0.2197, 0.0003], ["Se", 0.5148, 0.2207, 0.1265], ["Mo", 0.0119, 0.8859, 0.064], ["Se", 0.6798, 0.553, 0.0], ["Se", 0.6809, 0.5538, 0.126], ["Mo", 0.0136, 0.3867, 0.0631], ["Se", 0.6805, 0.0534, 0.0], ["Se", 0.6792, 0.0523, 0.1249], ["O", 0.2835, 0.8669, 0.7028], ["O", 0.3727, 0.1634, 0.6212], ["Hf", 0.1008, 0.8752, 0.4141], ["Hf", 0.3056, 0.7529, 0.4029], ["O", 0.6035, 0.8507, 0.5196], ["O", 0.2405, 0.5621, 0.4245], ["O", 0.1057, 0.0065, 0.5985], ["O", 0.0154, 0.1758, 0.752], ["O", 0.6268, 0.3676, 0.8328], ["Hf", 0.102, 0.5969, 0.5995], ["O", 0.2555, 0.3291, 0.6899], ["N", 0.3033, 0.3978, 0.7976], ["O", 0.8385, 0.2464, 0.7101], ["Hf", 0.6007, 0.0565, 0.4736], ["O", 0.6912, 0.1825, 0.5318], ["O", 0.4539, 0.7642, 0.3612], ["Hf", 0.7876, 0.8836, 0.4843], ["O", 0.1695, 0.9476, 0.4921], ["O", 0.2295, 0.0946, 0.409], ["O", 0.188, 0.8264, 0.5863], ["N", 0.9936, 0.5388, 0.667], ["Hf", 0.3139, 0.4347, 0.4209], ["O", 0.529, 0.0719, 0.8509], ["O", 0.5698, 0.58, 0.5513], ["Hf", 0.6874, 0.7467, 0.6776], ["O", 0.7349, 0.2659, 0.619], ["O", 0.5024, 0.4703, 0.4], ["O", 0.3706, 0.2927, 0.464], ["Hf", 0.4653, 0.6853, 0.5489], ["O", 0.9386, 0.8121, 0.2329], ["O", 0.8628, 0.0959, 0.5141], ["O", 0.3761, 0.7367, 0.7492], ["O", 0.2422, 0.3319, 0.3603], ["Hf", 0.5445, 0.1692, 0.586], ["O", 0.3327, 0.4237, 0.5998], ["Hf", 0.9659, 0.3124, 0.768], ["Hf", 0.8573, 0.2049, 0.5708], ["O", 0.4795, 0.7534, 0.8362], ["N", 0.2631, 0.6412, 0.6574], ["Hf", 0.9418, 0.1663, 0.437], ["O", 0.4451, 0.0366, 0.5279], ["O", 0.6583, 0.3788, 0.3775], ["O", 0.8456, 0.1578, 0.2301], ["N", 0.7694, 0.9018, 0.3089], ["O", 0.8897, 0.6721, 0.842], ["O", 0.2156, 0.837, 0.3692], ["Hf", 0.6427, 0.2183, 0.7939], ["Hf", 0.7215, 0.5477, 0.5684], ["O", 0.3757, 0.206, 0.7804], ["Hf", 0.2781, 0.8534, 0.5159], ["N", 0.2695, 0.6658, 0.5413], ["O", 0.1326, 0.9725, 0.8874], ["O", 0.1705, 0.0675, 0.6924], ["Hf", 0.0765, 0.8235, 0.8259], ["O", 0.5631, 0.345, 0.5546], ["O", 0.8184, 0.253, 0.8166], ["O", 0.3637, 0.1986, 0.3294], ["N", 0.9424, 0.6177, 0.5608], ["Hf", 0.1675, 0.1241, 0.4803], ["O", 0.3673, 0.5171, 0.4984], ["Hf", 0.4147, 0.3834, 0.5351], ["O", 0.697, 0.4771, 0.6392], ["O", 0.8743, 0.9255, 0.6862], ["Hf", 0.4335, 0.6013, 0.7874], ["Hf", 0.8382, 0.0785, 0.6779], ["Hf", 0.4352, 0.3448, 0.831], ["O", 0.8547, 0.7855, 0.5262], ["O", 0.2486, 0.8271, 0.8295], ["O", 0.7698, 0.6425, 0.3342], ["O", 0.7076, 0.9798, 0.4342], ["O", 0.6434, 0.8963, 0.697], ["Hf", 0.9381, 0.5989, 0.4821], ["O", 0.6823, 0.0603, 0.3424], ["Hf", 0.141, 0.6539, 0.7182], ["Hf", 0.7989, 0.4058, 0.6741], ["O", 0.0493, 0.1148, 0.2745], ["N", 0.9754, 0.0058, 0.4515], ["O", 0.8673, 0.3073, 0.3217], ["N", 0.1303, 0.2993, 0.4627], ["O", 0.7859, 0.7017, 0.7357], ["O", 0.5047, 0.6013, 0.7142], ["O", 0.5322, 0.1383, 0.4177], ["Hf", 0.9945, 0.8702, 0.7206], ["O", 0.7378, 0.5216, 0.4801], ["O", 0.3321, 0.2255, 0.8906], ["O", 0.9845, 0.4608, 0.4711], ["O", 0.5454, 0.038, 0.7582], ["O", 0.0835, 0.9742, 0.7856], ["Hf", 0.1504, 0.4768, 0.4991], ["Hf", 0.7484, 0.5606, 0.7933], ["O", 0.1009, 0.504, 0.7655], ["Hf", 0.8585, 0.1069, 0.3011], ["Hf", 0.7092, 0.5803, 0.4045], ["O", 0.5761, 0.5572, 0.8123], ["O", 0.4175, 0.875, 0.4575], ["O", 0.7881, 0.726, 0.6185], ["Hf", 0.7126, 0.2367, 0.3737], ["O", 0.0386, 0.4086, 0.5668], ["O", 0.2299, 0.2197, 0.5479], ["O", 0.9806, 0.154, 0.3633], ["Hf", 0.2099, 0.2095, 0.7514], ["Hf", 0.1679, 0.1426, 0.3399], ["O", 0.4542, 0.9857, 0.6306], ["O", 0.0478, 0.8099, 0.6606], ["O", 0.0054, 0.1894, 0.6307], ["Hf", 0.3515, 0.5254, 0.662], ["Hf", 0.8821, 0.8148, 0.3031], ["O", 0.7506, 0.0457, 0.6138], ["Hf", 0.451, 0.2604, 0.3951], ["Hf", 0.2559, 0.9686, 0.6449], ["Hf", 0.188, 0.1988, 0.6241], ["O", 0.0336, 0.73, 0.7576], ["Hf", 0.4321, 0.8824, 0.8071], ["Hf", 0.9786, 0.8135, 0.5862], ["O", 0.7918, 0.224, 0.4349], ["O", 0.7386, 0.404, 0.7477], ["O", 0.9211, 0.7026, 0.4202], ["Hf", 0.6474, 0.8678, 0.37], ["Hf", 0.4454, 0.8417, 0.6776], ["O", 0.1456, 0.735, 0.4594], ["O", 0.5104, 0.7097, 0.627], ["O", 0.6952, 0.7515, 0.4219], ["O", 0.0396, 0.9281, 0.3473], ["H", 0.7673, 0.1133, 0.2088], ["H", 0.9014, 0.3765, 0.2964], ["H", 0.0587, 0.1029, 0.239], ["H", 0.9577, 0.7527, 0.2137], ["H", 0.2097, 0.0688, 0.8848], ["H", 0.5171, 0.0913, 0.8854], ["H", 0.3102, 0.2592, 0.9204], ["H", 0.1195, 0.9554, 0.9235]]}, "definitions": "The barrier for holes is the channel's valence edge less the insulator's, and that for electrons is the insulator's conduction edge less the channel's. By our own rule, the glass's valence edge passes over one filled level for every 20 anions, which in oxides usually puts it 0.2 to 0.7 eV under the highest, and with nitrogen can put it further. Its conduction edge passes over up to as many empty levels that are spread over fewer than ten atoms.", "run_times": ["r²SCAN and HSE06 on the channel in our DFT code, 2 runs (3 to 12 atoms): 10 to 58 s each on 16 vCPUs (AMD EPYC).", "melt, quench and vibrations of the glass with PET-MAD, 6 runs (99 atoms): 1,754 to 2,446 s each on 4 vCPUs (AMD EPYC).", "r²SCAN relaxation of the glass in our DFT code, 6 runs (99 atoms): 129 to 827 s each on 16 vCPUs (AMD EPYC, Intel Xeon).", "levels of the glass in our DFT code, once with HSE06 and twice with dielectric-dependent PBE0, 6 runs (99 atoms): 423 to 873 s each on 16 vCPUs (AMD EPYC, Intel Xeon).", "melt and quench of the film with PET-MAD, 16 runs (131 atoms): 1,026 to 1,591 s each on 4 vCPUs (AMD EPYC, Intel Xeon).", "relaxation of the sheet on the film with PET-MAD and D3, 16 runs (167 atoms): 233 to 711 s each on 4 vCPUs (AMD EPYC, Intel Xeon).", "r²SCAN+rVV10 relaxation of the stack in our DFT code, 16 runs (167 atoms): 104 to 283 s each on 16 vCPUs (AMD EPYC, Intel Xeon)."]}